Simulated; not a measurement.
{"formula": "Sr6Pd5O15", "space_group": "C2", "property": "point defect", "of": {"defect": "interstitial H"}, "method": {"name": "DD-RSH-CAM supercell at one k-point, with the atoms held where r²SCAN left them after a search in PBEsol, and corrected for its size", "program": "VASP 6.6.1, with our DFT code for the band gap and the permittivities, and pydefect 0.10.1 for the correction"}, "notes": ["Charges from +1 to −1 were calculated, in a supercell of 52 atoms whose images lie 9.5 Å apart. There, at one mean-value k-point, away from Γ, VASP relaxed twelve defect structures with PBEsol, and then, with r²SCAN, the best at each charge that the defect held. A relaxation stops, often at its first step in the second functional, once it is predicted to gain under 4 meV more in the first or 8 meV in the second, and that gain is counted. One that runs out of steps may have up to 50 meV left. The size correction (after Kumagai and Oba) uses a static permittivity of 15 to 20 by axis.", "VASP then ran DD-RSH-CAM on three of the defect's structures and on the perfect cell, with the atoms held. Those are the states that were stable in r²SCAN or might become so, and the hybrid hasn't tested any other charge. The valence-band top is the perfect cell's highest level, moved by r²SCAN's step from its k-point to the true top, and the gap of 3.7 eV is DD-RSH-CAM's by our DFT code. DD-RSH-CAM's share of exact exchange falls from 100% at short range to 18% at long range, which is the inverse of the crystal's electronic permittivity, and is half way between at 0.3 Å. Where a band edge is made of d levels whose shell isn't full, DD-RSH-CAM's gap can be far too wide: by 1 to 3 eV in the monoxides from MnO to NiO (Liu et al., 2020, J. Phys.: Condens. Matter 32, 015502). In our tests it is 0.7 eV too wide in TiO₂, whose shell is empty, and in LiCoO₂, whose cobalt has no moment, it is 6.5 eV where HSE06 gives 4.2.", "Only its likeliest places were calculated, so a lower one may have been missed. Only the nearest neighbours are listed, so longer bonds may be left out.", "The remaining notes are on the crystal's structure and ground state.", "In our tests on compounds of Rh, Ir, Pd, Pt or Au with oxygen or a halogen, the gap in r²SCAN was typically 30 to 50% narrower than HSE06's, which may itself be too wide."], "caution": "Some of these results are doubtful; see the notes after them.", "structure": {"cell": {"a": 10.645, "b": 9.627, "c": 7.097, "beta": 98.26}, "sites": [["Sr", "2a", 0, 0, 0], ["Sr", "2b", 0, 0.8209, 0.5], ["Sr", "4c", 0.1719, 0.3314, 0.8392], ["Sr", "4c", 0.1874, 0.4801, 0.3458], ["Pd", "2a", 0, 0.5992, 0], ["Pd", "4c", 0.0963, 0.1616, 0.403], ["Pd", "4c", 0.2065, 0.6687, 0.7898], ["O", "2b", 0, 0.3206, 0.5], ["O", "4c", 0.0328, 0.5903, 0.7254], ["O", "4c", 0.0791, 0.0869, 0.6609], ["O", "4c", 0.1119, 0.2435, 0.1483], ["O", "4c", 0.1395, 0.8477, 0.8505], ["O", "4c", 0.1875, 0.9988, 0.3027], ["O", "4c", 0.1918, 0.5991, 0.0462], ["O", "4c", 0.2275, 0.7345, 0.5205]], "relaxed_in": "r²SCAN", "starting_structure": "a guess, made by putting other elements into another crystal's structure, and relaxing or resizing it with learned potentials"}, "values": {"host_band_gap_eV": 3.74, "stable_charges": [1, 0, -1], "transition_levels": [{"charges": "+1/0", "above_valence_band_eV": 2.07, "below_conduction_band_eV": 1.66}, {"charges": "0/-1", "above_valence_band_eV": 2.57, "below_conduction_band_eV": 1.17}]}, "ground_state": {"method": "r²SCAN", "program": "our DFT code", "energy_above_hull_meV_per_atom": 10, "magnetic_order": "none"}, "notes_on_the_results": {"notes": ["As the Fermi level rises through the gap, the defect's charge goes from +1 to 0, then −1. (+1/0) lies 2.07 eV above the valence-band top and 1.66 eV below the conduction-band bottom. (0/−1) lies 2.57 eV above the valence-band top and 1.17 eV below the conduction-band bottom.", "Counting from the valence-band top, the study from r²SCAN's energies, in HSE06's gap of 2.5 eV, has (+1/0) at 1.71 eV; (0/−1) at 2.33 eV. That puts (+1/0) 0.84 eV and (0/−1) 0.22 eV below HSE06's conduction-band bottom.", "At a charge of +1, it has 1 O at 1.00 Å. At a charge of 0, with one unpaired electron and 51% of the atoms' spin on one Pd, it has 1 O at 0.99 Å. At a charge of −1, it has 1 O at 1.06 Å, and one O atom has moved 1.0 Å towards it.", "At a charge of 0, DD-RSH-CAM leaves a force of 0.7 eV/Å, net of any in the perfect cell, on an atom, so that state might gain up to some tenths of an eV by relaxing.", "In the study in r²SCAN, the last electron at a charge of −1 is bound hardly more deeply, if at all, than one that traps itself in the perfect crystal, which gains perhaps 0.74 eV with its self-interaction avoided. So it may belong or pass to the host, and that charge may not be stable."], "on_the_method": {"known_error": "This sort of defect wasn't checked systematically, but donors' levels deeper than 0.1 eV were 0.4 eV from measured ones on average, and anion vacancies' 0.2 eV."}}, "run_times": {"this_property": ["Our DFT code, r²SCAN DFPT permittivity and Born charges with their ground state (26 atoms, 75 k-points, further k-points of its own for the field's response): 41 s on 16 vCPUs (AMD EPYC).", "Our DFT code, RPA@r²SCAN dielectric matrix at one q-point with its ground state (26 atoms, 2 k-points, 1,501 empty bands, 150 eV screening cutoff): 36 s on 16 vCPUs (AMD EPYC).", "Our DFT code, DD-RSH-CAM single point (26 atoms, 50 k-points): 8.8 min on 16 vCPUs (Intel Xeon).", "Our DFT code, DD-RSH-CAM's screened stand-in single point with band energies (26 atoms, 50 k-points, bands at 1 k-point): 8.2 min on 16 vCPUs (Intel Xeon).", "Our DFT code, r²SCAN single point (26 atoms, 30 k-points): 36 s on 4 vCPUs (Intel Xeon).", "Our DFT code, HSE06 single point with band energies (26 atoms, 50 k-points, bands at 1 k-point): 5.1 min on 16 vCPUs (Intel Xeon).", "Our DFT code, r²SCAN single point with band energies (26 atoms, 54 k-points, bands at 4 k-points): 18 s on 16 vCPUs (Intel Xeon).", "Our DFT code, r²SCAN DFPT Γ-point phonons, permittivity and Born charges with their ground state (26 atoms, 75 k-points, further k-points of its own for the field's response): 4.2 min on 16 vCPUs (Intel Xeon).", "pydefect, finite-size charge corrections, 14 runs: 2 to 4 s each on 4 vCPUs (Intel Xeon), summing to 35 s.", "Its runs, timed or not, include those on the perfect crystal, and the semilocal search for the defect's structures."]}}